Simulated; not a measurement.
{"material": "amorphous Al₀.₅Si₀.₅O₀.₃₉N₀.₉₁ on GaN", "family": "amorphous insulators on GaN and silicon carbide", "design": {"channel": "GaN", "host": "Si", "guest": "Al", "share": 0.5, "nitrogen": 0.7}, "what": "one periodic stack of amorphous Al₀.₅Si₀.₅O₀.₃₉N₀.₉₁ and GaN(0001), with two interfaces", "formula": "Al31Ga120H18N181O26Si31", "method": "Quenched from the melt with the learned potential PET-MAD, and partly relaxed in r²SCAN with the channel's inner planes held. The barriers use this stack's line-up, HSE06 edges for the channel, and dielectric-dependent PBE0 edges for the vibrating glass. The channel is two mirrored halves, whose backs are capped with hydrogen and face each other across a gap.", "check_against_measurements": {"summary": "Barriers for holes were compared with 18 photoemission values from three groups, mostly of simple oxides on GaN. A change of insulator within one group's values was 0.63 eV off, against 1.03 eV for predicting no change, but among the metal oxides alone it was hardly better than predicting no change. Barriers for electrons failed the same check (1.6 eV off, no better than no change), and oxynitrides, the interface's own dipole and the other properties are unchecked.", "properties": {"barrier for holes": {"bar": "missed, with an error in a change of 0.63 eV, where 0.5 was allowed and predicting no change gives 1.03", "least_change_taken_as_resolved": "0.65 eV"}}, "failed": {"barrier for electrons": "an error in a change of 1.63 eV, against a bar of 0.50 and 1.60 for predicting no change"}}, "known_limit": "Against 12 measured cases on GaN and SiC, ten of this method's conduction edges were within about 0.8 eV, as often high as low. MgO's was about 3 eV too low, and that of an oxide of Al and Ti 1.5 eV too high. So a change in the barrier for electrons between insulators was no better than predicting none.", "caveats": ["By our own rule, a cell is partly crystallised if its cations' strongest Bragg peak is over half a perfect crystal's. Glassy ones have 0.15 to 0.4 of it, and some lie between.", "The hybrid's gaps of these glasses can miss those of real films by about 2 eV either way. Silica's is 9.9 eV against a measured 8.9 (Afanas'ev and Stesmans, 2000), and MgO's barriers on GaN are 2.3 eV for holes and 0.1 for electrons, against a measured 1.2 and 2.8 (Supardan and colleagues, 2019)."], "against_photoemission": "This very pair wasn't compared. In the check's Si₃N₄ on GaN, the barrier for holes is 0.53 eV above one group's measured value. Nitrogen moves the valence edge, and this design may miss by another amount.", "quench_ps": 13.8, "partly_crystallised": false, "strongest_bragg_peak_of_the_cations": 0.284, "barriers_ev": {"electrons": 2.134, "holes": -0.377}, "r2scan_gap_at_one_k_point_ev": 0.614, "largest_force_left_ev_angstrom": 0.078, "structure_from_learned_potential": {"lattice_angstrom": [[9.567, 5.524, 0.0], [-9.567, 5.524, 0.0], [0.0, 0.0, 45.965]], "sites_fractional": [["Ga", 0.002, 0.4993, 0.6105], ["Ga", 0.1734, 0.8329, 0.6103], ["Ga", 0.0095, 0.0003, 0.6113], ["Ga", 0.1707, 0.3325, 0.6135], ["Ga", 0.3366, 0.6636, 0.6075], ["Ga", 0.344, 0.1687, 0.6131], ["Ga", 0.5036, 0.4982, 0.6058], ["Ga", 0.6723, 0.8291, 0.6096], ["Ga", 0.5063, 0.9971, 0.6102], ["Ga", 0.6673, 0.3309, 0.6122], ["Ga", 0.8397, 0.6675, 0.6112], ["Ga", 0.8321, 0.16, 0.6109], ["N", 0.1686, 0.6647, 0.5958], ["N", 0.3392, 0.0002, 0.5974], ["N", 0.1754, 0.1686, 0.5982], ["N", 0.3315, 0.4943, 0.5953], ["N", 0.5063, 0.8301, 0.5952], ["N", 0.5039, 0.3305, 0.5961], ["N", 0.6744, 0.6659, 0.5956], ["N", 0.8395, 0.9973, 0.5967], ["N", 0.6694, 0.165, 0.5963], ["N", 0.8344, 0.4984, 0.5972], ["N", 0.0078, 0.8343, 0.5964], ["N", 0.0017, 0.3302, 0.598], ["Ga", 0.1663, 0.6665, 0.5535], ["Ga", 0.3341, 0.0004, 0.5545], ["Ga", 0.1683, 0.1674, 0.5551], ["Ga", 0.3317, 0.4984, 0.5533], ["Ga", 0.5011, 0.8334, 0.5533], ["Ga", 0.5003, 0.3314, 0.5538], ["Ga", 0.6687, 0.6675, 0.5533], ["Ga", 0.8344, 0.9999, 0.5541], ["Ga", 0.6672, 0.1667, 0.5541], ["Ga", 0.833, 0.4996, 0.5545], ["Ga", 0.001, 0.8337, 0.5541], ["Ga", 0.0006, 0.3328, 0.5548], ["N", 0.0, 0.5, 0.54], ["N", 0.1667, 0.8333, 0.54], ["N", 0.0, 0.0, 0.54], ["N", 0.1667, 0.3333, 0.54], ["N", 0.3333, 0.6667, 0.54], ["N", 0.3333, 0.1667, 0.54], ["N", 0.5, 0.5, 0.54], ["N", 0.6667, 0.8333, 0.54], ["N", 0.5, 0.0, 0.54], ["N", 0.6667, 0.3333, 0.54], ["N", 0.8333, 0.6667, 0.54], ["N", 0.8333, 0.1667, 0.54], ["Ga", 0.0, 0.5, 0.4974], ["Ga", 0.1667, 0.8333, 0.4974], ["Ga", 0.0, 0.0, 0.4974], ["Ga", 0.1667, 0.3333, 0.4974], ["Ga", 0.3333, 0.6667, 0.4974], ["Ga", 0.3333, 0.1667, 0.4974], ["Ga", 0.5, 0.5, 0.4974], ["Ga", 0.6667, 0.8333, 0.4974], ["Ga", 0.5, 0.0, 0.4974], ["Ga", 0.6667, 0.3333, 0.4974], ["Ga", 0.8333, 0.6667, 0.4974], ["Ga", 0.8333, 0.1667, 0.4974], ["N", 0.1667, 0.6667, 0.4835], ["N", 0.3333, 1.0, 0.4835], ["N", 0.1667, 0.1667, 0.4835], ["N", 0.3333, 0.5, 0.4835], ["N", 0.5, 0.8333, 0.4835], ["N", 0.5, 0.3333, 0.4835], ["N", 0.6667, 0.6667, 0.4835], ["N", 0.8333, 1.0, 0.4835], ["N", 0.6667, 0.1667, 0.4835], ["N", 0.8333, 0.5, 0.4835], ["N", 0.0, 0.8333, 0.4835], ["N", 1.0, 0.3333, 0.4835], ["Ga", 0.1667, 0.6667, 0.4409], ["Ga", 0.3333, 1.0, 0.4409], ["Ga", 0.1667, 0.1667, 0.4409], ["Ga", 0.3333, 0.5, 0.4409], ["Ga", 0.5, 0.8333, 0.4409], ["Ga", 0.5, 0.3333, 0.4409], ["Ga", 0.6667, 0.6667, 0.4409], ["Ga", 0.8333, 1.0, 0.4409], ["Ga", 0.6667, 0.1667, 0.4409], ["Ga", 0.8333, 0.5, 0.4409], ["Ga", 0.0, 0.8333, 0.4409], ["Ga", 1.0, 0.3333, 0.4409], ["N", 0.0, 0.5, 0.427], ["N", 0.1667, 0.8333, 0.427], ["N", 0.0, 0.0, 0.427], ["N", 0.1667, 0.3333, 0.427], ["N", 0.3333, 0.6667, 0.427], ["N", 0.3333, 0.1667, 0.427], ["N", 0.5, 0.5, 0.427], ["N", 0.6667, 0.8333, 0.427], ["N", 0.5, 0.0, 0.427], ["N", 0.6667, 0.3333, 0.427], ["N", 0.8333, 0.6667, 0.427], ["N", 0.8333, 0.1667, 0.427], ["Ga", 0.0, 0.5, 0.3844], ["Ga", 0.1667, 0.8333, 0.3844], ["Ga", 0.0, 0.0, 0.3844], ["Ga", 0.1667, 0.3333, 0.3844], ["Ga", 0.3333, 0.6667, 0.3844], ["Ga", 0.3333, 0.1667, 0.3844], ["Ga", 0.5, 0.5, 0.3844], ["Ga", 0.6667, 0.8333, 0.3844], ["Ga", 0.5, 0.0, 0.3844], ["Ga", 0.6667, 0.3333, 0.3844], ["Ga", 0.8333, 0.6667, 0.3844], ["Ga", 0.8333, 0.1667, 0.3844], ["N", 0.1667, 0.6667, 0.3705], ["N", 0.3333, 1.0, 0.3705], ["N", 0.1667, 0.1667, 0.3705], ["N", 0.3333, 0.5, 0.3705], ["N", 0.5, 0.8333, 0.3705], ["N", 0.5, 0.3333, 0.3705], ["N", 0.6667, 0.6667, 0.3705], ["N", 0.8333, 1.0, 0.3705], ["N", 0.6667, 0.1667, 0.3705], ["N", 0.8333, 0.5, 0.3705], ["N", 0.0, 0.8333, 0.3705], ["N", 1.0, 0.3333, 0.3705], ["H", 0.3333, 1.0, 0.3483], ["H", 0.1667, 0.1667, 0.3483], ["H", 0.3333, 0.5, 0.3483], ["H", 0.5, 0.8333, 0.3483], ["H", 0.6667, 0.6667, 0.3483], ["H", 0.6667, 0.1667, 0.3483], ["H", 0.8333, 0.5, 0.3483], ["H", 0.0, 0.8333, 0.3483], ["H", 1.0, 0.3333, 0.3483], ["Ga", 0.0015, 0.5074, 0.0005], ["Ga", 0.1789, 0.8367, 0.9966], ["Ga", 0.008, 0.011, 0.0011], ["Ga", 0.1721, 0.339, 0.0007], ["Ga", 0.3425, 0.6725, 0.9989], ["Ga", 0.3427, 0.1713, 0.9997], ["Ga", 0.498, 0.4945, 0.0002], ["Ga", 0.6786, 0.8465, 0.0011], ["Ga", 0.5069, 0.01, 0.0002], ["Ga", 0.6689, 0.3402, 0.9992], ["Ga", 0.8358, 0.674, 0.0023], ["Ga", 0.8367, 0.1762, 0.0014], ["N", 0.1723, 0.6694, 0.0131], ["N", 0.3371, 0.0022, 0.0146], ["N", 0.1769, 0.1758, 0.0134], ["N", 0.335, 0.5039, 0.0141], ["N", 0.509, 0.8423, 0.0136], ["N", 0.5065, 0.336, 0.0155], ["N", 0.6661, 0.6715, 0.0129], ["N", 0.8402, 0.0102, 0.0155], ["N", 0.672, 0.1769, 0.0142], ["N", 0.8341, 0.5064, 0.0144], ["N", 0.0084, 0.8404, 0.0119], ["N", 0.0066, 0.3403, 0.0135], ["Ga", 0.168, 0.6678, 0.0559], ["Ga", 0.3334, 0.9998, 0.0563], ["Ga", 0.169, 0.1684, 0.0566], ["Ga", 0.3335, 0.5008, 0.0566], ["Ga", 0.5009, 0.8345, 0.0564], ["Ga", 0.5009, 0.3331, 0.057], ["Ga", 0.6658, 0.6669, 0.0565], ["Ga", 0.8339, 0.0011, 0.0574], ["Ga", 0.6666, 0.1679, 0.0568], ["Ga", 0.8327, 0.4998, 0.0569], ["Ga", 0.0026, 0.8347, 0.0559], ["Ga", 0.0013, 0.3344, 0.0567], ["N", 0.0, 0.5, 0.0704], ["N", 0.1667, 0.8333, 0.0704], ["N", 0.0, 0.0, 0.0704], ["N", 0.1667, 0.3333, 0.0704], ["N", 0.3333, 0.6667, 0.0704], ["N", 0.3333, 0.1667, 0.0704], ["N", 0.5, 0.5, 0.0704], ["N", 0.6667, 0.8333, 0.0704], ["N", 0.5, 0.0, 0.0704], ["N", 0.6667, 0.3333, 0.0704], ["N", 0.8333, 0.6667, 0.0704], ["N", 0.8333, 0.1667, 0.0704], ["Ga", 0.0, 0.5, 0.113], ["Ga", 0.1667, 0.8333, 0.113], ["Ga", 0.0, 0.0, 0.113], ["Ga", 0.1667, 0.3333, 0.113], ["Ga", 0.3333, 0.6667, 0.113], ["Ga", 0.3333, 0.1667, 0.113], ["Ga", 0.5, 0.5, 0.113], ["Ga", 0.6667, 0.8333, 0.113], ["Ga", 0.5, 0.0, 0.113], ["Ga", 0.6667, 0.3333, 0.113], ["Ga", 0.8333, 0.6667, 0.113], ["Ga", 0.8333, 0.1667, 0.113], ["N", 0.1667, 0.6667, 0.1269], ["N", 0.3333, 1.0, 0.1269], ["N", 0.1667, 0.1667, 0.1269], ["N", 0.3333, 0.5, 0.1269], ["N", 0.5, 0.8333, 0.1269], ["N", 0.5, 0.3333, 0.1269], ["N", 0.6667, 0.6667, 0.1269], ["N", 0.8333, 1.0, 0.1269], ["N", 0.6667, 0.1667, 0.1269], ["N", 0.8333, 0.5, 0.1269], ["N", 0.0, 0.8333, 0.1269], ["N", 1.0, 0.3333, 0.1269], ["Ga", 0.1667, 0.6667, 0.1695], ["Ga", 0.3333, 1.0, 0.1695], ["Ga", 0.1667, 0.1667, 0.1695], ["Ga", 0.3333, 0.5, 0.1695], ["Ga", 0.5, 0.8333, 0.1695], ["Ga", 0.5, 0.3333, 0.1695], ["Ga", 0.6667, 0.6667, 0.1695], ["Ga", 0.8333, 1.0, 0.1695], ["Ga", 0.6667, 0.1667, 0.1695], ["Ga", 0.8333, 0.5, 0.1695], ["Ga", 0.0, 0.8333, 0.1695], ["Ga", 1.0, 0.3333, 0.1695], ["N", 0.0, 0.5, 0.1834], ["N", 0.1667, 0.8333, 0.1834], ["N", 0.0, 0.0, 0.1834], ["N", 0.1667, 0.3333, 0.1834], ["N", 0.3333, 0.6667, 0.1834], ["N", 0.3333, 0.1667, 0.1834], ["N", 0.5, 0.5, 0.1834], ["N", 0.6667, 0.8333, 0.1834], ["N", 0.5, 0.0, 0.1834], ["N", 0.6667, 0.3333, 0.1834], ["N", 0.8333, 0.6667, 0.1834], ["N", 0.8333, 0.1667, 0.1834], ["Ga", 0.0, 0.5, 0.226], ["Ga", 0.1667, 0.8333, 0.226], ["Ga", 0.0, 0.0, 0.226], ["Ga", 0.1667, 0.3333, 0.226], ["Ga", 0.3333, 0.6667, 0.226], ["Ga", 0.3333, 0.1667, 0.226], ["Ga", 0.5, 0.5, 0.226], ["Ga", 0.6667, 0.8333, 0.226], ["Ga", 0.5, 0.0, 0.226], ["Ga", 0.6667, 0.3333, 0.226], ["Ga", 0.8333, 0.6667, 0.226], ["Ga", 0.8333, 0.1667, 0.226], ["N", 0.1667, 0.6667, 0.2399], ["N", 0.3333, 1.0, 0.2399], ["N", 0.1667, 0.1667, 0.2399], ["N", 0.3333, 0.5, 0.2399], ["N", 0.5, 0.8333, 0.2399], ["N", 0.5, 0.3333, 0.2399], ["N", 0.6667, 0.6667, 0.2399], ["N", 0.8333, 1.0, 0.2399], ["N", 0.6667, 0.1667, 0.2399], ["N", 0.8333, 0.5, 0.2399], ["N", 0.0, 0.8333, 0.2399], ["N", 1.0, 0.3333, 0.2399], ["H", 0.3333, 1.0, 0.2621], ["H", 0.1667, 0.1667, 0.2621], ["H", 0.3333, 0.5, 0.2621], ["H", 0.5, 0.8333, 0.2621], ["H", 0.6667, 0.6667, 0.2621], ["H", 0.6667, 0.1667, 0.2621], ["H", 0.8333, 0.5, 0.2621], ["H", 0.0, 0.8333, 0.2621], ["H", 1.0, 0.3333, 0.2621], ["N", 0.4678, 0.3197, 0.9062], ["Si", 0.2007, 0.0818, 0.7301], ["Al", 0.6642, 0.1324, 0.8613], ["Al", 0.3155, 0.7139, 0.7728], ["Al", 0.3425, 0.6307, 0.7145], ["N", 0.8167, 0.1386, 0.6536], ["N", 0.4133, 0.8227, 0.8048], ["Al", 0.7664, 0.3671, 0.773], ["N", 0.222, 0.2442, 0.7866], ["Al", 0.8583, 0.6996, 0.8906], ["O", 0.6307, 0.1099, 0.9028], ["N", 0.6562, 0.3683, 0.743], ["Si", 0.4118, 0.0565, 0.7299], ["Al", 0.5961, 0.8138, 0.8104], ["N", 0.1509, 0.6055, 0.9056], ["N", 0.2301, 0.848, 0.9569], ["Si", 0.0418, 0.6928, 0.8404], ["O", 0.6163, 0.6664, 0.929], ["Al", 0.256, 0.719, 0.9349], ["N", 0.5401, 0.1499, 0.7041], ["Al", 0.4404, 0.569, 0.9407], ["N", 0.526, 0.0211, 0.9576], ["Al", 0.1304, 0.9586, 0.8444], ["N", 0.5053, 0.9575, 0.6511], ["Al", 0.7569, 0.4239, 0.8367], ["N", 0.4729, 0.9688, 0.7509], ["N", 0.4023, 0.444, 0.8454], ["N", 0.8433, 0.3283, 0.7051], ["N", 0.9196, 0.103, 0.9113], ["O", 0.4724, 0.0884, 0.8054], ["Si", 0.6616, 0.9782, 0.6654], ["Si", 0.0091, 0.0208, 0.9005], ["Si", 0.3493, 0.8186, 0.8415], ["N", 0.872, 0.5661, 0.9107], ["O", 0.7811, 0.9808, 0.7465], ["O", 0.6587, 0.9923, 0.7923], ["N", 0.2701, 0.5279, 0.7791], ["N", 0.0505, 0.0326, 0.7488], ["Al", 0.2032, 0.3185, 0.9159], ["N", 0.343, 0.6649, 0.65], ["Al", 0.1663, 0.4988, 0.6699], ["N", 0.3003, 0.1438, 0.8563], ["N", 0.9564, 0.5202, 0.8572], ["N", 0.9051, 0.8527, 0.9144], ["Al", 0.1262, 0.3388, 0.7846], ["N", 0.4615, 0.7176, 0.7465], ["O", 0.4981, 0.3599, 0.6952], ["Al", 0.3169, 0.5392, 0.8223], ["Si", 0.3825, 0.2858, 0.7732], ["N", 0.9163, 0.3447, 0.9079], ["Si", 0.6943, 0.2575, 0.7238], ["N", 0.7078, 0.5553, 0.8247], ["O", 0.6401, 0.947, 0.6994], ["Si", 0.9145, 0.0035, 0.7252], ["Si", 0.5769, 0.4475, 0.727], ["Al", 0.9914, 0.4483, 0.8223], ["N", 0.8365, 0.1937, 0.9581], ["O", 0.8149, 0.6599, 0.9598], ["N", 0.3514, 0.1497, 0.7501], ["O", 0.9425, 0.4935, 0.7564], ["O", 0.9992, 0.0615, 0.9636], ["Al", 0.2366, 0.2794, 0.8538], ["N", 0.3579, 0.0235, 0.9086], ["N", 0.8797, 0.7038, 0.6527], ["Si", 0.5344, 0.4866, 0.818], ["O", 0.0046, 0.6864, 0.7006], ["N", 0.6753, 0.8178, 0.6541], ["Al", 0.2001, 0.0287, 0.6737], ["N", 0.3567, 0.4975, 0.9063], ["N", 0.0434, 0.6314, 0.8062], ["Al", 0.2503, 0.5462, 0.8831], ["O", 0.3439, 0.7942, 0.6987], ["Si", 0.436, 0.5712, 0.7665], ["Si", 0.4892, 0.638, 0.6625], ["Al", 0.8693, 0.7088, 0.7224], ["O", 0.9962, 0.289, 0.7573], ["Al", 0.9967, 0.1597, 0.6681], ["Al", 0.879, 0.0346, 0.8365], ["Si", 0.9811, 0.5171, 0.8951], ["Si", 0.9732, 0.3575, 0.9437], ["N", 0.3791, 0.1619, 0.96], ["N", 0.2035, 0.834, 0.8469], ["Al", 0.8333, 0.1284, 0.7734], ["N", 0.3594, 0.1759, 0.6555], ["N", 0.1801, 0.1381, 0.9097], ["Si", 0.8723, 0.0636, 0.9469], ["Si", 0.076, 0.078, 0.7865], ["Al", 0.1791, 0.7615, 0.7159], ["Si", 0.3591, 0.0095, 0.9467], ["Si", 0.7657, 0.7113, 0.8434], ["Si", 0.5205, 0.2411, 0.6743], ["O", 0.6184, 0.2651, 0.8527], ["Al", 0.5943, 0.9048, 0.7353], ["O", 0.6919, 0.6023, 0.7179], ["N", 0.0106, 0.0001, 0.6541], ["N", 0.4908, 0.3305, 0.8022], ["O", 0.1216, 0.3563, 0.9485], ["N", 0.6646, 0.3126, 0.6531], ["Si", 0.7713, 0.7751, 0.9387], ["N", 0.5171, 0.6199, 0.8002], ["Si", 0.5045, 0.9864, 0.7879], ["N", 0.6809, 0.6315, 0.8755], ["N", 0.3181, 0.6553, 0.8504], ["N", 0.3847, 0.6866, 0.9584], ["N", 0.1528, 0.5389, 0.7096], ["N", 0.1606, 0.3313, 0.6568], ["Si", 0.0191, 0.6509, 0.7712], ["O", 0.94, 0.725, 0.7571], ["N", 0.9437, 0.7661, 0.8528], ["Al", 0.5357, 0.8599, 0.9467], ["N", 0.4498, 0.4382, 0.7507], ["Si", 0.8623, 0.8416, 0.6671], ["Si", 0.332, 0.1562, 0.8951], ["N", 0.4055, 0.5428, 0.6921], ["O", 0.9563, 0.136, 0.7047], ["O", 0.439, 0.8349, 0.9133], ["N", 0.0009, 0.5099, 0.6535], ["Si", 0.488, 0.323, 0.944], ["O", 0.494, 0.5113, 0.6454], ["O", 0.1803, 0.7323, 0.7548], ["O", 0.2146, 0.1736, 0.6999], ["O", 0.7319, 0.2004, 0.7551], ["Si", 0.468, 0.9741, 0.8947], ["N", 0.8145, 0.3479, 0.8086], ["Si", 0.9454, 0.2326, 0.8857], ["Al", 0.3349, 0.3494, 0.6781], ["N", 0.9585, 0.4892, 0.9602], ["N", 0.7255, 0.8952, 0.9558], ["Al", 0.8275, 0.3256, 0.6666], ["N", 0.1261, 0.3284, 0.8783], ["N", 0.7457, 0.8471, 0.8319], ["O", 0.0144, 0.0292, 0.863], ["N", 0.2387, 0.9602, 0.7121], ["Si", 0.8294, 0.5187, 0.9453], ["Al", 0.4584, 0.1968, 0.8307], ["Al", 0.673, 0.1851, 0.9397], ["N", 0.9509, 0.1107, 0.8001], ["N", 0.8831, 0.863, 0.704], ["N", 0.4903, 0.9632, 0.8588], ["N", 0.4505, 0.436, 0.9617], ["Al", 0.9958, 0.4052, 0.7294], ["O", 0.1019, 0.9762, 0.8075], ["N", 0.6685, 0.3557, 0.9532], ["Si", 0.0094, 0.6704, 0.6643], ["Si", 0.349, 0.8196, 0.6626], ["Al", 0.501, 0.492, 0.8849], ["N", 0.1863, 0.8184, 0.6542], ["N", 0.8377, 0.1569, 0.857], ["O", 0.1205, 0.399, 0.8211]]}, "structure_after_r2scan": {"lattice_angstrom": [[9.567, 5.524, 0.0], [-9.567, 5.524, 0.0], [0.0, 0.0, 45.965]], "sites_fractional": [["Ga", 0.9957, 0.4955, 0.6106], ["Ga", 0.1668, 0.8287, 0.6104], ["Ga", 0.0026, 0.9963, 0.6114], ["Ga", 0.1639, 0.3284, 0.6135], ["Ga", 0.3309, 0.6606, 0.6075], ["Ga", 0.337, 0.1654, 0.6132], ["Ga", 0.498, 0.4956, 0.6059], ["Ga", 0.666, 0.8255, 0.6099], ["Ga", 0.4993, 0.9931, 0.6105], ["Ga", 0.66, 0.3271, 0.6123], ["Ga", 0.8334, 0.6638, 0.6111], ["Ga", 0.8249, 0.1555, 0.611], ["N", 0.1631, 0.6612, 0.5957], ["N", 0.3331, 0.9969, 0.5974], ["N", 0.1688, 0.1648, 0.5982], ["N", 0.3259, 0.4915, 0.5953], ["N", 0.501, 0.827, 0.5952], ["N", 0.4978, 0.3277, 0.5961], ["N", 0.6691, 0.6632, 0.5956], ["N", 0.8335, 0.9936, 0.5967], ["N", 0.663, 0.1613, 0.5964], ["N", 0.8285, 0.4949, 0.5971], ["N", 0.0022, 0.8311, 0.5964], ["N", 0.9953, 0.3263, 0.598], ["Ga", 0.1657, 0.6662, 0.5535], ["Ga", 0.3335, 0.0001, 0.5546], ["Ga", 0.1676, 0.1671, 0.5551], ["Ga", 0.331, 0.4981, 0.5533], ["Ga", 0.5008, 0.8332, 0.5534], ["Ga", 0.4999, 0.3312, 0.5538], ["Ga", 0.6682, 0.6673, 0.5534], ["Ga", 0.8338, 0.9995, 0.5542], ["Ga", 0.6664, 0.1663, 0.5543], ["Ga", 0.8323, 0.4993, 0.5545], ["Ga", 0.0006, 0.8335, 0.5541], ["Ga", 0.9998, 0.3324, 0.5549], ["N", 0.0, 0.5, 0.54], ["N", 0.1667, 0.8333, 0.54], ["N", 0.0, 0.0, 0.54], ["N", 0.1667, 0.3333, 0.54], ["N", 0.3333, 0.6667, 0.54], ["N", 0.3333, 0.1667, 0.54], ["N", 0.5, 0.5, 0.54], ["N", 0.6667, 0.8333, 0.54], ["N", 0.5, 0.0, 0.54], ["N", 0.6667, 0.3333, 0.54], ["N", 0.8333, 0.6667, 0.54], ["N", 0.8333, 0.1667, 0.54], ["Ga", 0.0, 0.5, 0.4974], ["Ga", 0.1667, 0.8333, 0.4974], ["Ga", 0.0, 0.0, 0.4974], ["Ga", 0.1667, 0.3333, 0.4974], ["Ga", 0.3333, 0.6667, 0.4974], ["Ga", 0.3333, 0.1667, 0.4974], ["Ga", 0.5, 0.5, 0.4974], ["Ga", 0.6667, 0.8333, 0.4974], ["Ga", 0.5, 0.0, 0.4974], ["Ga", 0.6667, 0.3333, 0.4974], ["Ga", 0.8333, 0.6667, 0.4974], ["Ga", 0.8333, 0.1667, 0.4974], ["N", 0.1667, 0.6667, 0.4835], ["N", 0.3333, 1.0, 0.4835], ["N", 0.1667, 0.1667, 0.4835], ["N", 0.3333, 0.5, 0.4835], ["N", 0.5, 0.8333, 0.4835], ["N", 0.5, 0.3333, 0.4835], ["N", 0.6667, 0.6667, 0.4835], ["N", 0.8333, 1.0, 0.4835], ["N", 0.6667, 0.1667, 0.4835], ["N", 0.8333, 0.5, 0.4835], ["N", 0.0, 0.8333, 0.4835], ["N", 1.0, 0.3333, 0.4835], ["Ga", 0.1667, 0.6667, 0.4409], ["Ga", 0.3333, 1.0, 0.4409], ["Ga", 0.1667, 0.1667, 0.4409], ["Ga", 0.3333, 0.5, 0.4409], ["Ga", 0.5, 0.8333, 0.4409], ["Ga", 0.5, 0.3333, 0.4409], ["Ga", 0.6667, 0.6667, 0.4409], ["Ga", 0.8333, 1.0, 0.4409], ["Ga", 0.6667, 0.1667, 0.4409], ["Ga", 0.8333, 0.5, 0.4409], ["Ga", 0.0, 0.8333, 0.4409], ["Ga", 1.0, 0.3333, 0.4409], ["N", 0.0, 0.5, 0.427], ["N", 0.1667, 0.8333, 0.427], ["N", 0.0, 0.0, 0.427], ["N", 0.1667, 0.3333, 0.427], ["N", 0.3333, 0.6667, 0.427], ["N", 0.3333, 0.1667, 0.427], ["N", 0.5, 0.5, 0.427], ["N", 0.6667, 0.8333, 0.427], ["N", 0.5, 0.0, 0.427], ["N", 0.6667, 0.3333, 0.427], ["N", 0.8333, 0.6667, 0.427], ["N", 0.8333, 0.1667, 0.427], ["Ga", 0.0, 0.5, 0.3844], ["Ga", 0.1667, 0.8333, 0.3844], ["Ga", 0.0, 0.0, 0.3844], ["Ga", 0.1667, 0.3333, 0.3844], ["Ga", 0.3333, 0.6667, 0.3844], ["Ga", 0.3333, 0.1667, 0.3844], ["Ga", 0.5, 0.5, 0.3844], ["Ga", 0.6667, 0.8333, 0.3844], ["Ga", 0.5, 0.0, 0.3844], ["Ga", 0.6667, 0.3333, 0.3844], ["Ga", 0.8333, 0.6667, 0.3844], ["Ga", 0.8333, 0.1667, 0.3844], ["N", 0.1667, 0.6667, 0.3705], ["N", 0.3333, 1.0, 0.3705], ["N", 0.1667, 0.1667, 0.3705], ["N", 0.3333, 0.5, 0.3705], ["N", 0.5, 0.8333, 0.3705], ["N", 0.5, 0.3333, 0.3705], ["N", 0.6667, 0.6667, 0.3705], ["N", 0.8333, 1.0, 0.3705], ["N", 0.6667, 0.1667, 0.3705], ["N", 0.8333, 0.5, 0.3705], ["N", 0.0, 0.8333, 0.3705], ["N", 1.0, 0.3333, 0.3705], ["H", 0.3333, 1.0, 0.3483], ["H", 0.1667, 0.1667, 0.3483], ["H", 0.3333, 0.5, 0.3483], ["H", 0.5, 0.8333, 0.3483], ["H", 0.6667, 0.6667, 0.3483], ["H", 0.6667, 0.1667, 0.3483], ["H", 0.8333, 0.5, 0.3483], ["H", 0.0, 0.8333, 0.3483], ["H", 1.0, 0.3333, 0.3483], ["Ga", 0.9972, 0.5055, 0.0003], ["Ga", 0.1747, 0.8352, 0.9965], ["Ga", 0.0033, 0.01, 0.001], ["Ga", 0.1692, 0.338, 0.9996], ["Ga", 0.3382, 0.6708, 0.9988], ["Ga", 0.3384, 0.1694, 0.9995], ["Ga", 0.4933, 0.4925, 0.9997], ["Ga", 0.6747, 0.8454, 0.0007], ["Ga", 0.5027, 0.0087, 0.9998], ["Ga", 0.6646, 0.3388, 0.9987], ["Ga", 0.832, 0.6723, 0.0021], ["Ga", 0.8331, 0.1752, 0.0012], ["N", 0.1683, 0.6679, 0.0132], ["N", 0.3338, 0.0008, 0.0146], ["N", 0.1729, 0.1746, 0.0133], ["N", 0.3316, 0.5026, 0.0141], ["N", 0.5052, 0.8412, 0.0135], ["N", 0.5027, 0.3345, 0.0154], ["N", 0.6627, 0.6706, 0.0129], ["N", 0.8359, 0.0092, 0.0155], ["N", 0.6683, 0.1757, 0.0141], ["N", 0.8301, 0.5049, 0.0145], ["N", 0.0044, 0.8395, 0.0119], ["N", 0.0036, 0.3389, 0.0134], ["Ga", 0.1675, 0.6675, 0.0557], ["Ga", 0.3332, 0.9998, 0.0562], ["Ga", 0.1687, 0.1686, 0.0562], ["Ga", 0.3328, 0.5004, 0.0563], ["Ga", 0.5005, 0.8346, 0.0561], ["Ga", 0.5007, 0.333, 0.0568], ["Ga", 0.6652, 0.6668, 0.0562], ["Ga", 0.8333, 0.001, 0.0572], ["Ga", 0.6661, 0.1679, 0.0565], ["Ga", 0.8321, 0.4996, 0.0567], ["Ga", 0.0022, 0.8346, 0.0557], ["Ga", 0.0012, 0.3343, 0.0564], ["N", 0.0, 0.5, 0.0704], ["N", 0.1667, 0.8333, 0.0704], ["N", 0.0, 0.0, 0.0704], ["N", 0.1667, 0.3333, 0.0704], ["N", 0.3333, 0.6667, 0.0704], ["N", 0.3333, 0.1667, 0.0704], ["N", 0.5, 0.5, 0.0704], ["N", 0.6667, 0.8333, 0.0704], ["N", 0.5, 0.0, 0.0704], ["N", 0.6667, 0.3333, 0.0704], ["N", 0.8333, 0.6667, 0.0704], ["N", 0.8333, 0.1667, 0.0704], ["Ga", 0.0, 0.5, 0.113], ["Ga", 0.1667, 0.8333, 0.113], ["Ga", 0.0, 0.0, 0.113], ["Ga", 0.1667, 0.3333, 0.113], ["Ga", 0.3333, 0.6667, 0.113], ["Ga", 0.3333, 0.1667, 0.113], ["Ga", 0.5, 0.5, 0.113], ["Ga", 0.6667, 0.8333, 0.113], ["Ga", 0.5, 0.0, 0.113], ["Ga", 0.6667, 0.3333, 0.113], ["Ga", 0.8333, 0.6667, 0.113], ["Ga", 0.8333, 0.1667, 0.113], ["N", 0.1667, 0.6667, 0.1269], ["N", 0.3333, 1.0, 0.1269], ["N", 0.1667, 0.1667, 0.1269], ["N", 0.3333, 0.5, 0.1269], ["N", 0.5, 0.8333, 0.1269], ["N", 0.5, 0.3333, 0.1269], ["N", 0.6667, 0.6667, 0.1269], ["N", 0.8333, 1.0, 0.1269], ["N", 0.6667, 0.1667, 0.1269], ["N", 0.8333, 0.5, 0.1269], ["N", 0.0, 0.8333, 0.1269], ["N", 1.0, 0.3333, 0.1269], ["Ga", 0.1667, 0.6667, 0.1695], ["Ga", 0.3333, 1.0, 0.1695], ["Ga", 0.1667, 0.1667, 0.1695], ["Ga", 0.3333, 0.5, 0.1695], ["Ga", 0.5, 0.8333, 0.1695], ["Ga", 0.5, 0.3333, 0.1695], ["Ga", 0.6667, 0.6667, 0.1695], ["Ga", 0.8333, 1.0, 0.1695], ["Ga", 0.6667, 0.1667, 0.1695], ["Ga", 0.8333, 0.5, 0.1695], ["Ga", 0.0, 0.8333, 0.1695], ["Ga", 1.0, 0.3333, 0.1695], ["N", 0.0, 0.5, 0.1834], ["N", 0.1667, 0.8333, 0.1834], ["N", 0.0, 0.0, 0.1834], ["N", 0.1667, 0.3333, 0.1834], ["N", 0.3333, 0.6667, 0.1834], ["N", 0.3333, 0.1667, 0.1834], ["N", 0.5, 0.5, 0.1834], ["N", 0.6667, 0.8333, 0.1834], ["N", 0.5, 0.0, 0.1834], ["N", 0.6667, 0.3333, 0.1834], ["N", 0.8333, 0.6667, 0.1834], ["N", 0.8333, 0.1667, 0.1834], ["Ga", 0.0, 0.5, 0.226], ["Ga", 0.1667, 0.8333, 0.226], ["Ga", 0.0, 0.0, 0.226], ["Ga", 0.1667, 0.3333, 0.226], ["Ga", 0.3333, 0.6667, 0.226], ["Ga", 0.3333, 0.1667, 0.226], ["Ga", 0.5, 0.5, 0.226], ["Ga", 0.6667, 0.8333, 0.226], ["Ga", 0.5, 0.0, 0.226], ["Ga", 0.6667, 0.3333, 0.226], ["Ga", 0.8333, 0.6667, 0.226], ["Ga", 0.8333, 0.1667, 0.226], ["N", 0.1667, 0.6667, 0.2399], ["N", 0.3333, 1.0, 0.2399], ["N", 0.1667, 0.1667, 0.2399], ["N", 0.3333, 0.5, 0.2399], ["N", 0.5, 0.8333, 0.2399], ["N", 0.5, 0.3333, 0.2399], ["N", 0.6667, 0.6667, 0.2399], ["N", 0.8333, 1.0, 0.2399], ["N", 0.6667, 0.1667, 0.2399], ["N", 0.8333, 0.5, 0.2399], ["N", 0.0, 0.8333, 0.2399], ["N", 1.0, 0.3333, 0.2399], ["H", 0.3333, 1.0, 0.2621], ["H", 0.1667, 0.1667, 0.2621], ["H", 0.3333, 0.5, 0.2621], ["H", 0.5, 0.8333, 0.2621], ["H", 0.6667, 0.6667, 0.2621], ["H", 0.6667, 0.1667, 0.2621], ["H", 0.8333, 0.5, 0.2621], ["H", 0.0, 0.8333, 0.2621], ["H", 1.0, 0.3333, 0.2621], ["N", 0.454, 0.3129, 0.9061], ["Si", 0.1841, 0.0742, 0.7304], ["Al", 0.6504, 0.1264, 0.8606], ["Al", 0.2952, 0.7014, 0.7733], ["Al", 0.3243, 0.6187, 0.7149], ["N", 0.8042, 0.1315, 0.6536], ["N", 0.3958, 0.8132, 0.8046], ["Al", 0.7511, 0.3567, 0.7732], ["N", 0.2047, 0.2342, 0.7865], ["Al", 0.8424, 0.6918, 0.8903], ["O", 0.6181, 0.1044, 0.9024], ["N", 0.6393, 0.3573, 0.7433], ["Si", 0.397, 0.0511, 0.73], ["Al", 0.5784, 0.8041, 0.8105], ["N", 0.1383, 0.5974, 0.9057], ["N", 0.2226, 0.8433, 0.9569], ["Si", 0.0262, 0.6846, 0.8404], ["O", 0.6065, 0.6619, 0.9303], ["Al", 0.246, 0.7141, 0.9343], ["N", 0.5246, 0.1424, 0.7039], ["Al", 0.4296, 0.5635, 0.9402], ["N", 0.5184, 0.0179, 0.9573], ["Al", 0.1135, 0.9489, 0.8445], ["N", 0.4927, 0.9493, 0.6512], ["Al", 0.7394, 0.4162, 0.8359], ["N", 0.4561, 0.9616, 0.7506], ["N", 0.3879, 0.4354, 0.8452], ["N", 0.8275, 0.3199, 0.7052], ["N", 0.9072, 0.0962, 0.9113], ["O", 0.4547, 0.078, 0.8054], ["Si", 0.6487, 0.9699, 0.6657], ["Si", 0.9964, 0.0138, 0.9003], ["Si", 0.3334, 0.8097, 0.8415], ["N", 0.8626, 0.5624, 0.9108], ["O", 0.7638, 0.9698, 0.7463], ["O", 0.641, 0.9824, 0.7921], ["N", 0.2522, 0.5173, 0.779], ["N", 0.0333, 0.0231, 0.7488], ["Al", 0.1923, 0.3128, 0.9155], ["N", 0.3314, 0.6575, 0.6499], ["Al", 0.1506, 0.4891, 0.67], ["N", 0.2849, 0.1354, 0.8563], ["N", 0.9419, 0.5125, 0.8571], ["N", 0.8939, 0.8465, 0.9145], ["Al", 0.1081, 0.3281, 0.785], ["N", 0.4427, 0.7083, 0.7466], ["O", 0.4837, 0.3527, 0.6956], ["Al", 0.3028, 0.5305, 0.8221], ["Si", 0.3656, 0.277, 0.7733], ["N", 0.9024, 0.3377, 0.908], ["Si", 0.6786, 0.2485, 0.7239], ["N", 0.6935, 0.5484, 0.8232], ["O", 0.6216, 0.9349, 0.6994], ["Si", 0.8973, 0.9924, 0.7253], ["Si", 0.5619, 0.4387, 0.7277], ["Al", 0.9758, 0.4396, 0.8222], ["N", 0.8284, 0.1903, 0.9582], ["O", 0.8069, 0.6551, 0.9601], ["N", 0.3344, 0.1412, 0.7502], ["O", 0.926, 0.484, 0.7563], ["O", 0.9906, 0.058, 0.9637], ["Al", 0.2207, 0.2706, 0.8533], ["N", 0.3464, 0.0181, 0.9084], ["N", 0.8691, 0.6977, 0.6525], ["Si", 0.5196, 0.4782, 0.8176], ["O", 0.9921, 0.679, 0.7004], ["N", 0.6662, 0.8134, 0.6541], ["Al", 0.1863, 0.0262, 0.674], ["N", 0.3458, 0.4918, 0.906], ["N", 0.0291, 0.6229, 0.8061], ["Al", 0.2369, 0.5382, 0.8829], ["O", 0.3251, 0.7826, 0.6985], ["Si", 0.4186, 0.5621, 0.7666], ["Si", 0.475, 0.6298, 0.6628], ["Al", 0.8546, 0.699, 0.7223], ["O", 0.9799, 0.2787, 0.7574], ["Al", 0.9833, 0.1522, 0.6684], ["Al", 0.8609, 0.0231, 0.8366], ["Si", 0.9687, 0.511, 0.8948], ["Si", 0.9645, 0.354, 0.9433], ["N", 0.3712, 0.1575, 0.9599], ["N", 0.1877, 0.8251, 0.8472], ["Al", 0.8162, 0.1179, 0.7734], ["N", 0.3466, 0.1725, 0.6556], ["N", 0.1673, 0.1314, 0.9097], ["Si", 0.8641, 0.0603, 0.9468], ["Si", 0.0588, 0.0683, 0.7867], ["Al", 0.1657, 0.7593, 0.7161], ["Si", 0.3498, 0.0049, 0.9463], ["Si", 0.7478, 0.7001, 0.8435], ["Si", 0.5075, 0.2359, 0.6745], ["O", 0.6025, 0.2578, 0.8524], ["Al", 0.5765, 0.8958, 0.7355], ["O", 0.6777, 0.5924, 0.7181], ["N", 0.9994, 0.994, 0.6543], ["N", 0.4736, 0.3208, 0.8022], ["O", 0.112, 0.351, 0.9486], ["N", 0.6514, 0.3058, 0.6531], ["Si", 0.7618, 0.7714, 0.9388], ["N", 0.4985, 0.6103, 0.8004], ["Si", 0.4865, 0.9763, 0.7877], ["N", 0.6672, 0.6245, 0.8759], ["N", 0.3041, 0.6473, 0.8502], ["N", 0.3754, 0.6822, 0.9582], ["N", 0.1364, 0.5229, 0.7094], ["N", 0.1482, 0.3237, 0.6568], ["Si", 0.0031, 0.6413, 0.7711], ["O", 0.9249, 0.716, 0.7569], ["N", 0.9282, 0.7581, 0.8527], ["Al", 0.5263, 0.8556, 0.9463], ["N", 0.4333, 0.4296, 0.7508], ["Si", 0.85, 0.8342, 0.6672], ["Si", 0.3183, 0.1493, 0.8948], ["N", 0.3919, 0.5355, 0.6922], ["O", 0.9378, 0.1238, 0.7045], ["O", 0.427, 0.8305, 0.9133], ["N", 0.9881, 0.5022, 0.6534], ["Si", 0.4772, 0.3182, 0.9435], ["O", 0.4862, 0.509, 0.6452], ["O", 0.1638, 0.7224, 0.7544], ["O", 0.1994, 0.1684, 0.7003], ["O", 0.7168, 0.191, 0.755], ["Si", 0.4559, 0.9685, 0.8942], ["N", 0.7985, 0.3368, 0.8088], ["Si", 0.9316, 0.2252, 0.8856], ["Al", 0.3203, 0.3414, 0.6792], ["N", 0.9493, 0.4848, 0.9603], ["N", 0.7173, 0.8925, 0.9562], ["Al", 0.813, 0.3166, 0.6669], ["N", 0.1126, 0.3222, 0.8785], ["N", 0.7278, 0.8366, 0.8318], ["O", 0.9996, 0.0214, 0.863], ["N", 0.223, 0.9545, 0.7118], ["Si", 0.8205, 0.5146, 0.9452], ["Al", 0.4418, 0.1872, 0.8305], ["Al", 0.666, 0.1818, 0.9389], ["N", 0.9338, 0.1009, 0.8001], ["N", 0.8693, 0.8533, 0.7039], ["N", 0.4764, 0.9555, 0.8585], ["N", 0.4382, 0.4297, 0.9617], ["Al", 0.9798, 0.3947, 0.7296], ["O", 0.0861, 0.9672, 0.8075], ["N", 0.6596, 0.3519, 0.9533], ["Si", 0.9981, 0.6634, 0.6641], ["Si", 0.3358, 0.8111, 0.6627], ["Al", 0.4888, 0.4857, 0.884], ["N", 0.1742, 0.8083, 0.6538], ["N", 0.8226, 0.1473, 0.8573], ["O", 0.1048, 0.3902, 0.8214]]}, "definitions": "The barrier for holes is the channel's valence edge less the insulator's, and that for electrons is the insulator's conduction edge less the channel's. By our own rule, the glass's valence edge passes over one filled level for every 20 anions, which in oxides usually puts it 0.2 to 0.7 eV under the highest, and with nitrogen can put it further. Its conduction edge passes over up to as many empty levels that are spread over fewer than ten atoms.", "run_times": ["r²SCAN and HSE06 on the channel's crystal (4 atoms): 11 s on 16 vCPUs (Intel Xeon).", "melt, quench and vibrations of the glass with PET-MAD, 6 runs (133 atoms): 2,702 to 4,675 s each on 4 vCPUs (AMD EPYC).", "r²SCAN relaxation of the glass in the DFT code, 6 runs (133 atoms): 99 to 335 s each on 16 vCPUs (AMD EPYC, Intel Xeon).", "levels of the glass in the DFT code, once with HSE06 and twice with dielectric-dependent PBE0, 6 runs (133 atoms): 157 to 650 s each on 16 vCPUs (AMD EPYC, Intel Xeon).", "melt and quench of the insulator on the channel with PET-MAD, 10 runs (317 atoms): 841 to 2,036 s each on 16 vCPUs (AMD EPYC).", "r²SCAN relaxation of the stack in the DFT code, 10 runs (407 atoms): 365 to 685 s each on 16 vCPUs (AMD EPYC, Intel Xeon)."]}